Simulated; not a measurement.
{"formula": "C9H8Cl2O", "space_group": "P2_1/c", "property": "spin–orbit splittings at the band edges", "method": {"name": "r²SCAN with spin–orbit coupling", "program": "dft", "known_error": "In our tests on 11 semiconductors with no atom heavier than tellurium, r²SCAN's split-off energies were typically 5% under the measured ones (in Carrier and Wei, arXiv:cond-mat/0403409), while its gaps are usually too narrow, and its spin splittings have had only one test against measurement (Sakano et al., arXiv:1205.3005)."}, "notes": ["The bands, and so the gap, were made self-consistent with spin–orbit coupling, with no atom moved.", "The crystal has an inversion, which with time reversal keeps every level twofold, so no band's spins are split.", "Coordinates of k are in the reciprocal axes of the conventional cell.", "The remaining notes are on the crystal's structure and ground state.", "In a crystal of molecules, the gap in r²SCAN+rVV10 was typically 35 to 45% narrower than by G₀W₀ in our tests."], "structure": {"cell": {"a": 6.436, "b": 9.8, "c": 13.99, "beta": 94.14}, "sites": [["C", "4e", 0.0233, -0.0122, 0.1545], ["C", "4e", 0.0748, 0.7474, 0.6136], ["C", "4e", 0.0998, 0.217, 0.34], ["C", "4e", 0.1398, 0.6113, 0.6105], ["C", "4e", 0.148, 0.0469, 0.7964], ["C", "4e", 0.2113, 0.1835, 0.7929], ["C", "4e", 0.3288, 0.5709, 0.5615], ["C", "4e", 0.3905, 0.2289, 0.7417], ["C", "4e", 0.4685, 0.1334, 0.6648], ["H", "4e", 0.0696, 0.094, 0.1507], ["H", "4e", 0.1637, 0.6743, 0.0798], ["H", "4e", 0.1498, 0.1116, 0.3376], ["H", "4e", 0.2335, 0.5334, 0.2634], ["H", "4e", 0.2834, -0.0254, -0.0083], ["H", "4e", 0.4288, 0.6581, 0.5492], ["H", "4e", 0.4183, 0.4938, 0.6031], ["H", "4e", 0.4729, 0.0265, 0.685], ["O", "4e", 0.471, 0.1596, 0.2545], ["Cl", "4e", 0.2786, 0.6772, 0.8657], ["Cl", "4e", 0.2829, 0.1494, 0.5628]], "relaxed_in": "r²SCAN+rVV10", "starting_structure": "a measured one from the Crystallography Open Database"}, "values": {"r²SCAN_gap_without_the_coupling_eV": 2.96, "r²SCAN_gap_with_the_coupling_eV": 2.96, "valence_top_at": "Γ", "conduction_bottom_at": "zone-boundary point k = (0.5, 0, 0)", "valence_spin_splitting_meV": 0, "valence_spin_splitting_coefficient_α_eV_Å": 0, "conduction_spin_splitting_meV": 0, "conduction_spin_splitting_coefficient_α_eV_Å": 0}, "ground_state": {"method": "r²SCAN+rVV10", "program": "dft", "energy_above_hull_meV_per_atom": 204, "magnetic_order": "none"}, "notes_on_the_results": {"notes": ["Without the coupling, neither edge is a threefold level that lies clear of the other bands, so no split-off energy is given.", "The remaining notes are on the crystal's structure and ground state.", "Its volume ends 8% smaller than in the measured structure from which it began. The calculation leaves out thermal and zero-point expansion."]}, "run_times": {"this_property": ["r²SCAN single point, 2 runs (80 atoms): 11 s (12 k-points) and 15 s (48 k-points) on 16 vCPUs.", "r²SCAN single point with band energies, 3 runs (80 atoms, 12 k-points): from 5 s (bands at 10 k-points) to 16 s (bands at 46 k-points) on 16 vCPUs (AMD EPYC), summing to 31 s.", "r²SCAN+SOC single point with band energies (80 atoms, 12 k-points, with a search for the band edges over many further k-points): 19 s on 16 vCPUs (AMD EPYC).", "Together these used 20 vCPU-minutes."]}}